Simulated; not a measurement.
{"formula": "Mg3N2", "space_group": "R-3c", "property": "band gap", "method": {"name": "HSE06, without phonons or spin–orbit coupling, but for the values that name the coupling", "program": "dft", "known_error": "In our tests on 150 semiconductors to which it gave 1 to 4 eV, HSE06 missed the measured gap by 0.3 eV on average, and was up to about 1 eV too narrow in ionic ones."}, "caution": "The crystal's structure or ground state is in some doubt; see the notes after the results.", "structure": {"cell": {"a": 5.386, "c": 14.277}, "sites": [["Mg", "18e", 0.2988, 0, 0.25], ["N", "12c", 0, 0, 0.1449]], "relaxed_in": "r²SCAN", "starting_structure": "a calculated one from the Alexandria database"}, "values": {"band_gap_eV": 2.31, "gap_type": "direct", "valence_top_at": "Γ", "conduction_bottom_at": "Γ", "least_direct_gap_eV": 2.31, "band_gap_with_spin_orbit_eV": 2.31}, "measured": ["Measured on Mg3N2 (anti-bixbyite, Ia-3): band gap 2.8 eV.", "Measured on Mg3N2 (Ia-3): band gap 2.8 eV."], "ground_state": {"method": "r²SCAN", "program": "dft", "energy_above_hull_meV_per_atom": 56, "band_gap_eV": 1.82, "magnetic_order": "none"}, "notes_on_the_results": {"notes": ["Spin–orbit coupling doesn't change the gap in r²SCAN on this structure, and so is taken not to change HSE06's.", "The remaining notes are on the crystal's structure and ground state.", "The crystal lies 56 meV per atom above another structure of this formula, one from the Materials Project in space group Ia-3."]}, "run_times": {"this_property": ["HSE06 single point with band energies (10 atoms, 108 k-points, bands at 3 k-points): 12 s on 16 vCPUs (AMD EPYC).", "r²SCAN+SOC single point with band energies (10 atoms, 108 k-points, with a search for the band edges over many further k-points): 7 s on 16 vCPUs (AMD EPYC).", "Together these used 5.1 vCPU-minutes.", "Of these, the runs added for a study of the band edges with spin–orbit coupling (methods run: r²SCAN+SOC) used 1.9 vCPU-minutes.", "A calculation may also rest on runs that weren't added for it."]}}